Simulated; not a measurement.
{"formula": "WOF3", "space_group": "P2_12_12_1", "property": "infrared spectrum", "method": {"name": "r²SCAN+U (U = 3 eV on W), from the harmonic vibrations at Γ and the Born charges, with those charges from Berry phases, and with the electronic permittivity in HSE06", "program": "dft", "known_error": "In our tests of r²SCAN on 200 measured infrared and Raman lines of 41 crystals, half of the frequencies were within 1.6% and nine in ten within 7%, soft ones worst, but no intensity was compared with a measurement; none of those tests was on a magnet."}, "notes": ["In our tests HSE06's electronic permittivity was 5% below the measured one in MnO, and 7 to 25% below PBEsol+U's in four oxides.", "By symmetry, the optical modes are 15A, seen in Raman spectra alone; and 14B1 + 14B2 + 14B3, seen in both Raman and infrared spectra.", "Only a few kinds of bond are examined in naming a mode's motion, so it may also stretch others.", "The lines are at their harmonic, transverse frequencies. Stability away from Γ wasn't calculated. Intensities are areas, averaged over directions and for a mole of the formula as it's written. A relative one has the largest as 100, and is null where symmetry forbids the line. Brackets give the direction of the field that is absorbed. Only the main shares of the kinetic energy are given.", "The values leave out spin–orbit coupling.", "The remaining notes are on the crystal's structure and ground state.", "The gap in r²SCAN+U may be too narrow, but a U on Mo or W can also open a gap in a crystal that is really a metal.", "The magnetic orders were compared without spin–orbit coupling, which is strong on W, and can change which is lowest.", "r²SCAN+U can choose the wrong magnetic order, or give one to a crystal that really has none.", "A U can give moments to a compound with one d electron that really has none, as it does the metal SrVO₃, and VO₂, whose ions really pair."], "values": {"infrared_active_lines": 42, "strongest_line_cm-1": 745, "its_intensity_km_per_mol": 633, "total_intensity_km_per_mol": 2876, "highest_polar_longitudinal_frequency_cm-1": 927, "lines": [{"frequency_cm-1": 38, "symmetry": "A", "relative_intensity": null, "raman_active": true, "kinetic_energy": "W 56%, F 37%"}, {"frequency_cm-1": 73, "symmetry": "A", "relative_intensity": null, "raman_active": true, "kinetic_energy": "W 55%, F 43%"}, {"frequency_cm-1": 90, "symmetry": "B1 (∥ c)", "relative_intensity": 1, "raman_active": true, "kinetic_energy": "W 50%, F 40%"}, {"frequency_cm-1": 103, "symmetry": "B2 (∥ b)", "relative_intensity": 1, "raman_active": true, "kinetic_energy": "F 66%, W 30%"}, {"frequency_cm-1": 105, "symmetry": "B3 (∥ a)", "relative_intensity": 1, "raman_active": true, "kinetic_energy": "F 48%, W 46%"}, {"frequency_cm-1": 106, "symmetry": "A", "relative_intensity": null, "raman_active": true, "kinetic_energy": "F 71%, O 19%"}, {"frequency_cm-1": 111, "symmetry": "B2 (∥ b)", "relative_intensity": 0, "raman_active": true, "kinetic_energy": "F 58%, W 40%"}, {"frequency_cm-1": 122, "symmetry": "B3 (∥ a)", "relative_intensity": 0, "raman_active": true, "kinetic_energy": "F 80%"}, {"frequency_cm-1": 133, "symmetry": "B1 (∥ c)", "relative_intensity": 2, "raman_active": true, "kinetic_energy": "F 81%, W 19%"}, {"frequency_cm-1": 133, "symmetry": "A", "relative_intensity": null, "raman_active": true, "kinetic_energy": "F 61%, W 33%"}, {"frequency_cm-1": 146, "symmetry": "B1 (∥ c)", "relative_intensity": 1, "raman_active": true, "kinetic_energy": "F 85%"}, {"frequency_cm-1": 147, "symmetry": "B2 (∥ b)", "relative_intensity": 0, "raman_active": true, "kinetic_energy": "F 45%, O 31%, W 25%"}, {"frequency_cm-1": 155, "symmetry": "A", "relative_intensity": null, "raman_active": true, "kinetic_energy": "F 79%, W 17%"}, {"frequency_cm-1": 172, "symmetry": "B2 (∥ b)", "relative_intensity": 6, "raman_active": true, "kinetic_energy": "F 77%, W 22%"}, {"frequency_cm-1": 178, "symmetry": "B3 (∥ a)", "relative_intensity": 0, "raman_active": true, "kinetic_energy": "F 65%, W 30%"}, {"frequency_cm-1": 191, "symmetry": "B3 (∥ a)", "relative_intensity": 0, "raman_active": true, "kinetic_energy": "F 90%"}, {"frequency_cm-1": 193, "symmetry": "B2 (∥ b)", "relative_intensity": 3, "raman_active": true, "kinetic_energy": "F 93%"}, {"frequency_cm-1": 198, "symmetry": "B1 (∥ c)", "relative_intensity": 0, "raman_active": true, "kinetic_energy": "W 49%, F 49%"}, {"frequency_cm-1": 209, "symmetry": "A", "relative_intensity": null, "raman_active": true, "kinetic_energy": "F 76%, W 16%"}, {"frequency_cm-1": 218, "symmetry": "B1 (∥ c)", "relative_intensity": 11, "raman_active": true, "kinetic_energy": "F 68%, W 31%"}, {"frequency_cm-1": 218, "symmetry": "B3 (∥ a)", "relative_intensity": 4, "raman_active": true, "kinetic_energy": "F 83%"}, {"frequency_cm-1": 228, "symmetry": "B2 (∥ b)", "relative_intensity": 9, "raman_active": true, "kinetic_energy": "F 61%, W 22%, O 17%"}, {"frequency_cm-1": 229, "symmetry": "A", "relative_intensity": null, "raman_active": true, "kinetic_energy": "W 42%, F 38%, O 20%"}, {"frequency_cm-1": 232, "symmetry": "B3 (∥ a)", "relative_intensity": 3, "raman_active": true, "kinetic_energy": "F 62%, W 34%"}, {"frequency_cm-1": 241, "symmetry": "A", "relative_intensity": null, "raman_active": true, "kinetic_energy": "F 86%"}, {"frequency_cm-1": 246, "symmetry": "B1 (∥ c)", "relative_intensity": 2, "raman_active": true, "kinetic_energy": "F 88%"}, {"frequency_cm-1": 252, "symmetry": "B2 (∥ b)", "relative_intensity": 9, "raman_active": true, "kinetic_energy": "O 42%, F 36%, W 22%"}, {"frequency_cm-1": 262, "symmetry": "A", "relative_intensity": null, "raman_active": true, "kinetic_energy": "O 39%, F 30%, W 30%"}, {"frequency_cm-1": 273, "symmetry": "B2 (∥ b)", "relative_intensity": 0, "raman_active": true, "kinetic_energy": "F 56%, W 28%, O 16%"}, {"frequency_cm-1": 275, "symmetry": "B3 (∥ a)", "relative_intensity": 0, "raman_active": true, "kinetic_energy": "F 60%, W 40%"}, {"frequency_cm-1": 278, "symmetry": "B1 (∥ c)", "relative_intensity": 4, "raman_active": true, "kinetic_energy": "F 95%"}, {"frequency_cm-1": 282, "symmetry": "A", "relative_intensity": null, "raman_active": true, "kinetic_energy": "O 45%, F 45%"}, {"frequency_cm-1": 303, "symmetry": "B3 (∥ a)", "relative_intensity": 6, "raman_active": true, "kinetic_energy": "F 80%"}, {"frequency_cm-1": 305, "symmetry": "B2 (∥ b)", "relative_intensity": 2, "raman_active": true, "kinetic_energy": "O 53%, F 44%"}, {"frequency_cm-1": 317, "symmetry": "B1 (∥ c)", "relative_intensity": 6, "raman_active": true, "kinetic_energy": "F 51%, W 26%, O 24%"}, {"frequency_cm-1": 337, "symmetry": "A", "relative_intensity": null, "raman_active": true, "kinetic_energy": "F 53%, O 46%"}, {"frequency_cm-1": 340, "symmetry": "B2 (∥ b)", "relative_intensity": 3, "raman_active": true, "kinetic_energy": "F 65%, O 31%"}, {"frequency_cm-1": 351, "symmetry": "B1 (∥ c)", "relative_intensity": 6, "raman_active": true, "kinetic_energy": "O 76%, F 16%"}, {"frequency_cm-1": 362, "symmetry": "B3 (∥ a)", "relative_intensity": 10, "raman_active": true, "kinetic_energy": "O 74%, F 16%"}, {"frequency_cm-1": 370, "symmetry": "B3 (∥ a)", "relative_intensity": 2, "raman_active": true, "kinetic_energy": "O 80%, F 16%"}, {"frequency_cm-1": 375, "symmetry": "B1 (∥ c)", "relative_intensity": 3, "raman_active": true, "kinetic_energy": "O 65%, F 29%"}, {"frequency_cm-1": 467, "symmetry": "A", "relative_intensity": null, "raman_active": true, "kinetic_energy": "F 95%", "motion": "stretches W–F"}, {"frequency_cm-1": 467, "symmetry": "B3 (∥ a)", "relative_intensity": 29, "raman_active": true, "kinetic_energy": "F 94%", "motion": "stretches W–F"}, {"frequency_cm-1": 469, "symmetry": "B1 (∥ c)", "relative_intensity": 48, "raman_active": true, "kinetic_energy": "F 91%", "motion": "stretches W–F"}, {"frequency_cm-1": 515, "symmetry": "B2 (∥ b)", "relative_intensity": 41, "raman_active": true, "kinetic_energy": "F 94%", "motion": "stretches W–F"}, {"frequency_cm-1": 624, "symmetry": "B1 (∥ c)", "relative_intensity": 30, "raman_active": true, "kinetic_energy": "F 90%", "motion": "stretches W–F"}, {"frequency_cm-1": 639, "symmetry": "A", "relative_intensity": null, "raman_active": true, "kinetic_energy": "F 87%", "motion": "stretches W–F"}, {"frequency_cm-1": 641, "symmetry": "B3 (∥ a)", "relative_intensity": 44, "raman_active": true, "kinetic_energy": "F 92%", "motion": "stretches W–F"}, {"frequency_cm-1": 646, "symmetry": "B1 (∥ c)", "relative_intensity": 4, "raman_active": true, "kinetic_energy": "F 90%", "motion": "stretches W–F"}, {"frequency_cm-1": 661, "symmetry": "B3 (∥ a)", "relative_intensity": 0, "raman_active": true, "kinetic_energy": "F 88%", "motion": "stretches W–F"}, {"frequency_cm-1": 664, "symmetry": "B2 (∥ b)", "relative_intensity": 1, "raman_active": true, "kinetic_energy": "F 89%", "motion": "stretches W–F"}, {"frequency_cm-1": 674, "symmetry": "A", "relative_intensity": null, "raman_active": true, "kinetic_energy": "F 84%", "motion": "stretches W–F"}, {"frequency_cm-1": 693, "symmetry": "B2 (∥ b)", "relative_intensity": 41, "raman_active": true, "kinetic_energy": "F 82%", "motion": "stretches W–F"}, {"frequency_cm-1": 745, "symmetry": "B2 (∥ b)", "relative_intensity": 100, "raman_active": true, "kinetic_energy": "O 87%", "motion": "stretches W–O"}, {"frequency_cm-1": 748, "symmetry": "A", "relative_intensity": null, "raman_active": true, "kinetic_energy": "O 85%", "motion": "stretches W–O"}, {"frequency_cm-1": 913, "symmetry": "B1 (∥ c)", "relative_intensity": 10, "raman_active": true, "kinetic_energy": "O 92%", "motion": "stretches W–O"}, {"frequency_cm-1": 919, "symmetry": "B3 (∥ a)", "relative_intensity": 6, "raman_active": true, "kinetic_energy": "O 95%", "motion": "stretches W–O"}]}, "structure": {"cell": {"a": 5.103, "b": 5.556, "c": 9.226}, "sites": [["W", "4a", 0.1521, 0.1273, 0.1424], ["O", "4a", 0.0152, 0.3785, 0.2418], ["F", "4a", 0.0287, 0.898, 0.7407], ["F", "4a", 0.1714, 0.6447, 0.4978], ["F", "4a", 0.2606, 0.8948, 0.0098]], "relaxed_in": "r²SCAN+U (U = 3 eV on W)", "starting_structure": "a calculated one from the Alexandria database"}, "ground_state": {"method": "r²SCAN+U", "program": "dft", "energy_above_hull_meV_per_atom": 0, "magnetic_order": "antiferromagnetic"}, "notes_on_the_results": {"notes": ["The Born charges, as means over directions and each element's atoms, are 5.58 for W, −1.91 for O and −1.22 for F. A line's dipole needn't follow from the mean Born charges, since their principal values run from −4.23 to −0.69 for O and from −3.25 to −0.43 for F."]}, "run_times": {"this_property": ["r²SCAN+U finite-difference Γ-point phonons with their ground state (20 atoms, 90 k-points, spin-polarised): 8.6 min on 16 vCPUs (AMD EPYC).", "r²SCAN+U single point with Berry-phase polarisation, 31 runs (20 atoms, 224 k-points, spin-polarised): 21 to 98 s each on 16 vCPUs, summing to 25 min.", "HSE06 single point (20 atoms, 36 k-points, spin-polarised): 6.6 min on 16 vCPUs (Intel Xeon).", "HSE06 DFPT permittivity and Born charges with their ground state (20 atoms, 36 k-points, further k-points of its own for the field's response, spin-polarised): 38 min on 32 vCPUs (Intel Xeon).", "Together these used 31 vCPU-hours."]}}